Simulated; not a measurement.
{"material": "amorphous Hf₅₀La₅₀ oxide", "family": "optical oxide films and glasses", "design": {"base": "Hf", "second": "La", "second_percent": 50, "third": null, "third_percent": 0, "fourth": null, "fourth_percent": 0}, "nominal_atomic_percent": {"Hf": 18.18, "La": 18.18, "O": 63.64}, "method": "The learned potential PET-MAD-S 1.6 cooled 6 melts of about 99 atoms (starting temperature 4400 to 4500 K) at 97 to 290 K/ps, with its pressure corrected to DFT's, to 45% of their starting temperature, and then to 300 K in a few ps. r²SCAN+rVV10 then relaxed each glass's atoms and volume at 0 K. Springs kept the hot anions from pairing. So fast a quench leaves more disorder than a real glass has, and the composition may really crystallise or unmix. VASP then calculated the cells in r²SCAN+rVV10 at one k-point, without spin. A cell counts as relaxed if no force is over 0.15 eV/Å. A learned potential proposes how the ions follow a strain or a field, and directions in which it slides are pinned. That can leave one cell's modulus a fifth too high. The moduli are Voigt's averages, an upper bound. Neighbours are counted within 1.32 times the cation's usual distance to its three nearest anions, and their means are over the cations. The mean bond length averages each kind of bond's median. The formation energy is from the elements' crystals and molecules, whose runs had their own cutoff and k-meshes, with no correction. The electrons' responses are plain r²SCAN's. The spectrum is of independent electrons on a finer mesh, with the empty bands raised by HSE06's shift. Tauc's line is fitted where α is 30,000 to 200,000 per cm, and no gap is given where it ends well below the cells' lowest transitions. The index is at 633 nm, from ε∞ in a finite field, with that spectrum's dispersion.", "check_against_measurements": {"summary": "Against measurements on dense films and bulk glasses of oxides and oxynitrides, this method's mean error, and its root-mean-square error in a change, were: density 1% low and 5% (45 cases); Young's modulus 18% low and 21% (29 cases); index 1% high and 3% (34 cases); dielectric constant κ 3% low and 37% (76 cases); Tauc gap 13% low and 23% (31 cases, and 1 with no value). Over amorphous materials of all sorts, they were 1% high and 2% for 50 bond lengths, and 1% high and 13% for 53 coordination numbers. No formation energy or thermal conductivity was compared.", "properties": {"density": {"bar": "met", "least_change_taken_as_resolved": "12%"}, "Young's modulus": {"bar": "missed, with an error in a change of 21% (23% among films), against a bar of 11% and 64% for predicting no change", "least_change_taken_as_resolved": "26%"}, "refractive index": {"bar": "missed, with an error in a change of 4.1% among films, against a bar of 3.5% and 19% for predicting no change", "least_change_taken_as_resolved": "7%"}, "dielectric constant κ": {"bar": "missed, with an error in a change of 37% (45% among films), against a bar of 15% and 90% for predicting no change", "least_change_taken_as_resolved": "57%"}, "Tauc gap": {"bar": "missed, with an error in a change of 23%, against a bar of 9% and 39% for predicting no change", "least_change_taken_as_resolved": "26%"}, "mean bond length": {"bar": "missed, with an error in a change of 2.7% among films, against a bar of 2% and 22% for predicting no change", "least_change_taken_as_resolved": "4%"}, "mean coordination number": {"bar": "missed, with an error in a change of 13% (15% among films), against a bar of 10% and 69% for predicting no change", "least_change_taken_as_resolved": "17%"}}}, "known_limit": "In the comparison with measurements, five of nine films with much La or Zr had a calculated κ of 1.6 to 1.8 times the measured one, though two of LaLuO₃ had a third too little. So a rise in κ that comes from adding either may not be real.", "density_g_per_cm3": {"mean": 7.731, "standard_error": 0.068, "cells": 6}, "youngs_modulus_gpa": {"mean": 109.445, "standard_error": 3.361, "cells": 6}, "refractive_index": {"mean": 2.064, "standard_error": 0.012, "cells": 4}, "static_dielectric_constant": {"mean": 21.654, "standard_error": 1.04, "cells": 4}, "tauc_gap_ev": {"mean": 5.408, "standard_error": 0.06, "cells": 4}, "mean_coordination": {"mean": 6.593, "standard_error": 0.036, "cells": 6}, "mean_bond_length_angstrom": {"mean": 2.308, "standard_error": 0.004, "cells": 6}, "formation_energy_ev_per_atom": {"mean": -3.77, "standard_error": 0.006, "cells": 6}, "reuss_lower_bound_on_youngs_modulus_gpa": 98.654, "neighbours": {"Hf": {"O": {"number": 6.037, "median_distance_angstrom": 2.085}}, "La": {"O": {"number": 7.148, "median_distance_angstrom": 2.497}}, "O": {"Hf": {"number": 1.725, "median_distance_angstrom": 2.085}, "La": {"number": 2.042, "median_distance_angstrom": 2.497}}}, "spectrum": {"note": "Near and below the gap it includes the defect states that so fast a quench leaves.", "photon_energy_ev": [4.4, 4.9, 5.4, 5.9, 6.4, 6.9, 7.4, 7.9, 8.4], "epsilon_2": [0.0, 0.001, 0.042, 0.383, 1.467, 3.19, 4.482, 4.804, 4.879]}, "notes_on_the_results": {"remarks": ["2 of the 6 melts showed Bragg peaks at first, and ended amorphous only when cooled again, faster.", "HSE06's highest filled and lowest empty levels at Γ, which may be a defect's, lie 5.32, 5.21, 5.03, 4.93 eV apart in the cells. It puts the six levels on each side of the gap 1.13 eV further apart, on average, than r²SCAN does.", "Tauc's line is fitted to the cells' mean r²SCAN spectrum of independent electrons, raised by that much, where α is 30,000 to 200,000 cm⁻¹. α first reaches 10,000 cm⁻¹ at 5.55 eV and 100,000 cm⁻¹ at 6.20 eV.", "The cells' own indices are 2.031, 2.081, 2.061, 2.083, and those cells' mean density is 7.707 g/cm³."]}, "run_times": ["melt and quench on the learned potential PET-MAD-S 1.6, 6 runs (99 atoms): 11,687 to 22,250 s each on 4 vCPUs (AMD EPYC).", "r²SCAN+rVV10 relaxation in VASP, 6 runs (99 atoms): 528 to 6,086 s each on 16 vCPUs (AMD EPYC, Intel Xeon).", "r²SCAN response to a field in VASP, 4 runs (99 atoms): 1,940 to 4,527 s each on 16 vCPUs (AMD EPYC, Intel Xeon).", "r²SCAN+rVV10 force constants in VASP, 4 runs (99 atoms): 1,030 to 1,768 s each on 16 vCPUs (AMD EPYC, Intel Xeon).", "r²SCAN+rVV10 elastic constants in VASP, 6 runs (99 atoms): 1,671 to 4,473 s each on 16 vCPUs (AMD EPYC, Intel Xeon).", "HSE06 levels in VASP, 4 runs (99 atoms): 299 to 805 s each on 16 vCPUs (AMD EPYC, Intel Xeon).", "r²SCAN optical spectrum in VASP, 4 runs (99 atoms): 818 to 1,587 s each on 16 vCPUs (AMD EPYC, Intel Xeon)."]}